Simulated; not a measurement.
{"formula": "AlCl3·6H2O", "space_group": "R-3c", "property": "effective masses", "method": {"name": "r²SCAN+rVV10 without spin–orbit coupling or phonons, as the bare bands' conductivity masses, averaged over each edge's carriers at 300 K", "program": "The DFT code and BoltzTraP2 26.3.1"}, "notes": ["A carrier's mass is the harmonic mean over directions.", "The distance to the next band is the least at one k-point, among the states within 0.1 eV of the edge.", "The remaining notes are on the crystal's structure and ground state.", "In a crystal of molecules, the gap in r²SCAN+rVV10 was typically 35 to 45% narrower than by G₀W₀ in our tests."], "caution": "Some of these results are doubtful; see the notes after them.", "structure": {"cell": {"a": 11.926, "c": 11.228}, "sites": [["Al", "6b", 0, 0, 0], ["O", "36f", 0.034, 0.1417, 0.0974], ["H", "36f", 0.0052, 0.2027, 0.4089], ["H", "36f", 0.0733, 0.1854, 0.6483], ["Cl", "18e", 0.7273, 0, 0.25]], "relaxed_in": "r²SCAN+rVV10", "starting_structure": "a measured one from the Crystallography Open Database"}, "values": {"electron_mass_mₑ": 0.45, "electron_masses_by_direction_mₑ": {"in the ab plane": 0.44, "along c": 0.48}, "electron_density_of_states_mass_mₑ": 0.45, "effective_density_of_conduction_states_at_300_K_per_cm3": 7.5e+18, "conduction_bottom_at": "Γ", "distance_to_the_next_conduction_band_eV": 2.18, "hole_mass_mₑ": 3.9, "hole_masses_by_direction_mₑ": {"in the ab plane": 6.7, "along c": 2.1}, "hole_density_of_states_mass_mₑ": 3.6, "effective_density_of_valence_states_at_300_K_per_cm3": 1.7e+20, "valence_top_at": "Γ", "distance_to_the_next_valence_band_eV": 0.08}, "ground_state": {"method": "r²SCAN+rVV10", "program": "dft", "energy_above_hull_meV_per_atom": 0, "magnetic_order": "none"}, "notes_on_the_results": {"on_the_method": {"known_error": "We have no test on crystals of molecules or on bands as narrow as its holes', whose masses depend strongly on the functional, and whose real carriers often hop as small polarons."}}, "run_times": {"this_property": ["r²SCAN+rVV10 single point with band energies, 5 runs (44 atoms, 3×3×3 k-mesh): from 7 s (bands at 23 k-points) to 28 s (bands at 320 k-points) on 16 vCPUs (AMD EPYC), summing to 92 s.", "BoltzTraP2, band interpolation and Boltzmann transport (44 atoms, 6 bands, 195 irreducible k-points): 3 s on 4 vCPUs (Intel Xeon).", "Together these used 25 vCPU-minutes."]}}